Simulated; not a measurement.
{"formula": "InTiSe2", "space_group": "R3m", "property": "Bader charges", "method": {"name": "r²SCAN, with Bader's analysis of the density", "program": "our DFT code", "known_error": "In our tests on over 100 crystals, our DFT code's and VASP's mean charges of an element differed by 0.01 e in the median, and by about 0.3 e at most, in perchlorates, where our DFT code's match a calculation with all the electrons."}, "notes": ["A Bader charge is not an oxidation state: in a salt it's usually smaller, and in an alloy it also counts how the atoms share the space.", "Our own script averages the atoms' charges, and gives any maximum of the density on a bond between two like atoms of a non-metal or metalloid to those atoms.", "Electrons between the atoms, as in an electride, count as an atom's unless the density has a maximum there."], "values": {"mean_charges_e": {"In": 0.4, "Ti": 1.66, "Se": -1.03}, "mean_basin_volumes_Å3": {"In": 28.7, "Ti": 9.8, "Se": 27.6}}, "structure": {"cell": {"a": 3.553, "c": 25.683}, "sites": [["In", "3a", 0, 0, 0], ["Ti", "3a", 0, 0, 0.1636], ["Se", "3a", 0, 0, 0.5567], ["Se", "3a", 0, 0, 0.7702]], "relaxed_in": "r²SCAN", "starting_structure": "a calculated one from the Alexandria database"}, "ground_state": {"method": "r²SCAN", "program": "our DFT code", "energy_above_hull_meV_per_atom": 61, "magnetic_order": "none"}, "run_times": {"this_property": ["Our DFT code, r²SCAN single point with Bader charges (4 atoms, 2,646 k-points): 42 s on 4 vCPUs (Intel Xeon)."]}}